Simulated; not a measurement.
{"formula": "Cs3K(SeO3)2", "space_group": "P-3m1", "property": "effective masses", "method": {"name": "r²SCAN without spin–orbit coupling or phonons, as the bare bands' conductivity masses, averaged over each edge's carriers at 300 K", "program": "The DFT code and BoltzTraP2 26.3.1", "known_error": "We have no test on bands as narrow as its holes', whose masses depend strongly on the functional, and whose real carriers often hop as small polarons, while in our tests the electrons' masses of 12 semiconductors were 8% off HSE06's."}, "notes": ["A carrier's mass is the harmonic mean over directions.", "The distance to the next band is the least at one k-point, among the states within 0.1 eV of the edge.", "The remaining notes are on the crystal's structure and ground state.", "The gap in r²SCAN is typically 20 to 30% too narrow, by our tests."], "values": {"electron_mass_mₑ": 2.6, "electron_masses_by_direction_mₑ": {"in the ab plane": 2.8, "along c": 2.3}, "electron_density_of_states_mass_mₑ": 7.9, "effective_density_of_conduction_states_at_300_K_per_cm3": 5.5e+20, "conduction_bottom_at": "A", "distance_to_the_next_conduction_band_eV": 0.0, "hole_mass_mₑ": 7.6, "hole_masses_by_direction_mₑ": {"in the ab plane": 19, "along c": 3.5}, "hole_density_of_states_mass_mₑ": 11, "effective_density_of_valence_states_at_300_K_per_cm3": 9.4e+20, "valence_top_at": "A", "distance_to_the_next_valence_band_eV": 0.0}, "structure": {"cell": {"a": 6.418, "c": 7.827}, "sites": [["Cs", "1a", 0, 0, 0], ["Cs", "2d", "1/3", "2/3", 0.3434], ["K", "1b", 0, 0, 0.5], ["Se", "2d", "1/3", "2/3", 0.8037], ["O", "6i", 0.1947, 0.8053, 0.7128]], "relaxed_in": "r²SCAN", "starting_structure": "a calculated one, made by putting other elements into a structure from the Materials Project or the Crystallography Open Database and relaxing it with the learned potential PET-OMat"}, "ground_state": {"method": "r²SCAN", "program": "dft", "energy_above_hull_meV_per_atom": 0, "magnetic_order": "none"}, "notes_on_the_results": {"notes": ["Two bands meet at the conduction bottom, to within 5 meV."]}, "run_times": {"this_property": ["r²SCAN single point with band energies (12 atoms, 36 k-points, bands at 31 k-points): 14 s on 4 vCPUs (Intel Xeon).", "r²SCAN single point with band energies, 4 runs (12 atoms, 36 k-points): from 9 s (bands at 109 k-points) to 19 s (bands at 320 k-points) on 16 vCPUs (AMD EPYC), summing to 57 s.", "BoltzTraP2, band interpolation and Boltzmann transport (12 atoms, 7 bands, 308 irreducible k-points): 7 s on 4 vCPUs (AMD EPYC).", "Together these used 17 vCPU-minutes."]}}